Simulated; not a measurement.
{"formula": "LaSi3N5", "space_group": "P2_12_12_1", "property": "large polarons", "method": {"name": "r²SCAN, by Fröhlich's model and Feynman's solution of it, from the band masses, the Born charges and the vibrations at Γ", "program": "dft", "known_error": "In our tests on six simple semiconductors and halides, the electrons' coupling lay within 20% of the value that follows from measurements in five (listed by Devreese, arXiv:cond-mat/0004497) and was half of it in CuCl (whose measured phonon we took from memory), and holes, edges of d or f bands and compounds of Pb, Bi or Po weren't tested."}, "notes": ["Masses are in electron masses, at the polar phonons' energy from each band edge, and α is the Fröhlich coupling. The model leaves out short-range forces, which can trap a carrier whatever its α.", "Here k is in the reciprocal vectors of the cell that is given.", "The remaining notes are on the crystal's structure and ground state.", "The gap in r²SCAN is typically 20 to 30% too narrow, by our tests."], "values": {"electron_frohlich_coupling": 3.36, "electron_polaron_binding_meV": 227, "electron_polaron_mass_m_e": 7.9, "hole_frohlich_coupling": 3.05, "hole_polaron_binding_meV": 205, "hole_polaron_mass_m_e": null, "mean_longitudinal_polar_phonon_meV": 65}, "structure": {"cell": {"a": 4.813, "b": 7.849, "c": 11.308}, "sites": [["La", "4a", 0.0033, 0.0592, 0.1686], ["Si", "4a", 0.0092, 0.1624, 0.8404], ["Si", "4a", 0.0194, 0.2935, 0.5834], ["Si", "4a", 0.0184, 0.4676, 0.0414], ["N", "4a", 0.0387, 0.3421, 0.9218], ["N", "4a", 0.158, 0.2071, 0.7068], ["N", "4a", 0.1673, 0.3896, 0.1667], ["N", "4a", 0.1793, 0.9826, 0.9081], ["N", "4a", 0.1963, 0.6517, 0.9924]], "relaxed_in": "r²SCAN", "starting_structure": "a calculated one from the Materials Project"}, "ground_state": {"method": "r²SCAN", "program": "dft", "energy_above_hull_meV_per_atom": 0, "magnetic_order": "none"}, "notes_on_the_results": {"notes": ["ε∞ is 4.98 and ε₀ is 14.5, and 1/ε∞ − 1/ε₀, as a mean over directions, is 0.132. The longitudinal polar modes that screen most lie between 20 and 136 meV. One mean stands for them only roughly.", "Electrons, at the zone-boundary point k = (0, 0.5, 0): the conductivity mass is 3.6, and α uses ⟨√m⟩² = 2.7, over 2 bands. Summed over the polar modes, α is 3.36, and with a mean phonon of 65 meV the length √(ħ/2mω) is 4.7 Å. The polaron is bound by 227 meV, and its mass is 7.9. The bands' mixing, which is left out, would make the polaron heavier. By direction and band, the masses run from about 1.7 to 5.9 or more, so one mass stands for them only roughly. So heavy a carrier, with so short a length, may really be a small polaron, which this model doesn't describe. The band is no ellipsoid, and by a rough estimate its warping could change the polaron's mass by a tenth to a fifth. Another valley at a point near k = (0.24, 0, 0), 0.09 eV further from the gap, is left out.", "Holes, at Γ: the conductivity mass is 2.7, and α uses ⟨√m⟩² = 2.2. Summed over the polar modes, α is 3.05, and with a mean phonon of 64 meV the length √(ħ/2mω) is 5.2 Å. The polaron is bound by 205 meV, and its mass is 5.8. With the band's anisotropy, the coupling adds to the polaron's mass, to first order, as α = 3.53 would in a round band. By direction and band, the masses run from about 1.3 to 8.5 or more, so one mass stands for them only roughly. So heavy a carrier, with so short a length, may really be a small polaron, which this model doesn't describe. The band is no ellipsoid, and by a rough estimate its warping could change the polaron's mass by over a fifth. So the polaron's mass counts as no value.", "Each band within 0.12 eV of an edge is calculated out to 0.4 Å⁻¹ from it, and interpolated smoothly between the calculated directions. The conductivity mass is from the carriers' mean squared speed in those bands, by Boltzmann's weights. Their kT is set to two fifths of the phonons' energy, so that a parabolic band's current would be carried at that energy.", "For the coupling and the range of masses, a band is taken as a parabola in each direction, which understates α and the polaron's mass where it flattens further out. Where it doesn't reach the phonons' energy, the parabola is fitted where it comes nearest to that, and is rough. In the coupling, a split-off band counts by its Boltzmann factor at 300 K, or is left out if it's over 0.04 eV away and flat in some direction. A polaron's mass is the conductivity mass times the factor that Feynman's whole solution gives for the ellipsoid that best fits its band."]}, "run_times": {"this_property": ["r²SCAN DFPT Γ-point phonons, permittivity and Born charges with their ground state (36 atoms, 24 k-points, further k-points of its own for the field's response): 2.1 min on 16 vCPUs (AMD EPYC).", "r²SCAN single point with band energies, 2 runs (36 atoms, 24 k-points, bands at 56 k-points): 29 to 41 s each on 16 vCPUs (AMD EPYC).", "r²SCAN single point with band energies, 3 runs (36 atoms, 24 k-points, bands at 8 k-points): 23 to 27 s each on 4 vCPUs (AMD EPYC), summing to 75 s.", "Together these used 58 vCPU-minutes."]}}